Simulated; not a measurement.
{"formula": "Eu3BiO7", "space_group": "P-1", "property": "refractive index and optical absorption", "method": {"name": "r²SCAN by independent particles, moved to HSE06's gap, without excitons, local fields, phonons or spin–orbit coupling", "program": "dft", "known_error": "We have no test on magnets, and in our tests on 54 other crystals with direct gaps over 1.2 eV, it missed the refractive index measured below the gap by 3% on average."}, "notes": ["Spin–orbit coupling, which is left out, splits a partly filled f shell, and may change the gap and this spectrum markedly.", "The onsets share the error of HSE06's gap. We have no test on trivalent europium, whose empty 4f level may set the gap, and in our tests on three chalcogenides of divalent europium, whose gaps start from 4f levels, HSE06 was 1 to 1.5 eV narrower than the measured gap.", "Coordinates of k are in the reciprocal axes of the conventional cell.", "The remaining notes are on the crystal's structure and ground state.", "r²SCAN puts Eu's filled 4f levels too high, which narrows the gap of a compound of divalent Eu or closes it, and its volume can be 5% too small. It also binds trivalent Eu too weakly, by about 0.6 eV for each Eu atom beyond its usual error, in our test against measurement.", "Beside the open 4f shell of trivalent Ce, Eu or Yb, the gap in r²SCAN usually opens at the 4f levels, and was 4 to 8 times too narrow in our tests on five oxides.", "r²SCAN can choose the wrong magnetic order, or give one to a crystal that really has none."], "caution": "Some of these results are doubtful; see the notes after them.", "values": {"refractive_index_at_long_wavelengths": 2.17, "electronic_permittivity": 4.69, "refractive_index_at_589_nm": 2.34, "refractive_index_at_589_nm_by_polarisation": {"at 9° from c": 2.26, "nearly perpendicular to the ac plane": 2.36, "at 11° from a": 2.38}, "birefringence_at_long_wavelengths": 0.102, "birefringence_at_589_nm": 0.122, "abbe_number": null, "onset_of_direct_absorption_at_1_per_μm_eV": 2.58, "onset_above_band_gap_eV": 0.04, "onset_of_direct_absorption_at_10_per_μm_eV": 2.64, "direct_absorption_at_589_nm_per_μm": 0, "efficiency_of_an_ideal_solar_cell_0.5_μm_thick_by_direct_absorption_percent": 10.8}, "structure": {"cell": {"a": 6.562, "b": 6.619, "c": 7.792, "alpha": 89.89, "beta": 72.74, "gamma": 81.5}, "sites": [["Eu", "2i", 0.0052, 0.5347, 0.2472], ["Eu", "2i", 0.4673, 0.2667, 0.3818], ["Eu", "2i", 0.4863, 0.254, 0.8795], ["Bi", "1a", 0, 0, 0], ["Bi", "1b", 0, 0, 0.5], ["O", "2i", 0.0729, 0.2911, 0.0126], ["O", "2i", 0.0742, 0.2945, 0.4527], ["O", "2i", 0.0871, 0.8886, 0.227], ["O", "2i", 0.3325, 0.9226, 0.4511], ["O", "2i", 0.346, 0.9291, 0.8841], ["O", "2i", 0.3513, 0.4431, 0.6655], ["O", "2i", 0.3632, 0.4569, 0.1567]], "relaxed_in": "r²SCAN", "starting_structure": "a guess, made by putting other elements into another crystal's structure, and relaxing or resizing it with learned potentials"}, "ground_state": {"method": "r²SCAN", "program": "dft", "energy_above_hull_meV_per_atom": 0, "magnetic_order": "ferromagnetic"}, "notes_on_the_results": {"notes": ["Every transition is moved up by 2.39 eV, which makes the least direct gap 2.58 eV, as in HSE06. The band gap in HSE06 is 2.53 eV, and without phonons nothing is absorbed between the two.", "The transition across r²SCAN's least direct gap, at the zone-boundary point k = (0.5, 0.5, 0), is forbidden or nearly so: its Kane energy 2|p|²/m is under 0.01 eV. No transition at that point up to 3.0 eV higher has a mean Kane energy of 1 eV. But absorption is strong just above that gap, so the transition across the least direct gap doesn't describe the edge.", "The polarisations' onsets lie close together: their spread, from where one reaches 1 per μm to where all do, is 0.05 eV.", "Up to 10 eV, the mean ε₂, smoothed by 0.1 eV, has peaks of 3.3 at 2.8 eV, 2.9 at 5.3 eV and 5.2 at 9.2 eV.", "The mean index rises by 0.4241 from 656 to 486 nm, for an Abbe number of 3.2, which doesn't count, since the crystal absorbs at or near those wavelengths.", "Sunlight (AM1.5G) offers 5.8 mA/cm² above the band gap of 2.53 eV, of which a film 500 nm thick on a mirror, with no reflection at its front, absorbs 5.3. With only the radiative loss of a perfect absorber with that gap, a film's efficiency would be 10.8%. That is as uncertain as the absorption near the edge.", "The shift exceeds the gap that it corrects, so the strength of the absorption near the edge is uncertain. Where that absorption is strong, the index is uncertain too, even at long wavelengths. In a magnet one shift for all transitions is crude, and those within an ion's own shell, which colour many such crystals, are missing. With Bi, spin–orbit coupling could lower the edge by anything from almost nothing to about 1.2 eV, and no value from this spectrum is corrected for that. If p, d or f levels of Bi form a band edge, spin–orbit coupling mixes them, which can brighten a weak or forbidden transition, though not one that parity forbids. r²SCAN misplaces the f levels of Eu, so the transitions from or to them are unreliable.", "The remaining notes are on the crystal's structure and ground state.", "Its Eu has a moment of about 6 μB, which marks it as trivalent, or nearly so. The real trivalent ion has no moment in its ground state, since its orbital moment, which is left out here, cancels its spin. r²SCAN also puts its one empty majority-spin 4f level at or just above the Fermi level, which closes any real gap or makes it far too narrow."]}, "run_times": {"this_property": ["HSE06 single point with band energies (22 atoms, 24 k-points, bands at 5 k-points, spin-polarised): 3.0 min on 16 vCPUs (Intel Xeon).", "r²SCAN single point with independent-particle optics (22 atoms, 144 k-points, 36-point k-mesh for the optics, 266 bands, k·p interpolation between the k-points, spin-polarised): 2.6 min on 16 vCPUs (Intel Xeon).", "r²SCAN single point with independent-particle optics (22 atoms, 144 k-points, 1 k-point for the optics, 98 empty bands, spin-polarised): 6.1 min on 16 vCPUs (Intel Xeon).", "Together these used 3.1 vCPU-hours."]}}